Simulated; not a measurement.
{"formula": "Co2NiInN", "space_group": "P4/mmm", "property": "magnetic ground state among collinear orders", "method": {"name": "r²SCAN", "program": "dft", "known_error": "On metals of V to Ni other than oxides and halides in our tests, it told rightly whether a magnet has a net moment or is an antiferromagnet in 82 of 96, made strong magnets' net moments 14% too large on average, and gave moments to 13 of 22 that have no magnetic order. Its competing phases and elements may have used any of our builds. Put on one zero, their energies agreed within 0.13 meV per atom in nine of ten, but about one magnetic run in fifty ended in another state."}, "notes": ["The moments are spins alone, and a site's is that within a sphere whose radius is about 0.4 of its atom's shortest bond.", "Moments that are too large can reverse the polarisation's sign, as they do in iron.", "In our tests r²SCAN made most magnetic metals' net moments too large, a few by over half. A weak moment can be several times too large, and even a large one may not be real.", "r²SCAN puts the magnetic metals Cr, Fe and Co too low in energy beside many of their compounds, so this crystal's energy above the hull may be too high."], "caution": "Some of these results are doubtful; see the notes after them.", "structure": {"cell": {"a": 3.795, "c": 3.9}, "sites": [["Co", "2e", 0, 0.5, 0.5], ["Ni", "1a", 0, 0, 0], ["In", "1c", 0.5, 0.5, 0], ["N", "1b", 0, 0, 0.5]], "relaxed_in": "r²SCAN", "starting_structure": "a calculated one from the Alexandria database"}, "values": {"magnetic_order": "ferromagnetic", "kind_of_order_is_decided_in_this_method": true, "net_moment_μB_per_formula_unit": 2.19, "magnetisation_T": 0.45, "site_moments_μB": {"Co": 1.04, "Ni": 0.05, "N": 0.12}, "spin_polarisation_at_fermi_level_percent": -58, "list_of_orders": [{"order": "parallel spins", "energy_meV_per_magnetic_atom": 0}, {"order": "spins opposed in none of the Co–Co pairs at 2.68 Å, none of the other Co–Co pairs at 3.79 Å, none of the bridged Co–Co pairs at 3.79 Å and half of the Co–Co pairs at 3.90 Å", "energy_meV_per_magnetic_atom": 26}, {"order": "spins opposed in none of the Co–Co pairs at 2.68 Å, none of the other Co–Co pairs at 3.79 Å, none of the bridged Co–Co pairs at 3.79 Å and all of the Co–Co pairs at 3.90 Å", "energy_meV_per_magnetic_atom": 45}, {"order": "spins opposed in half of the Co–Co pairs at 2.68 Å, all of the other Co–Co pairs at 3.79 Å, all of the bridged Co–Co pairs at 3.79 Å and all of the Co–Co pairs at 3.90 Å", "energy_meV_per_magnetic_atom": 83}]}, "ground_state": {"method": "r²SCAN", "program": "dft", "energy_above_hull_meV_per_atom": 71}, "notes_on_the_results": {"notes": ["By their coarse meshes of k-points, the list's energies can be several meV off.", "The polarisation is averaged over about 0.1 eV, and is negative since it favours the minority spin.", "The pairs that N bridges at over 140° are Co–N–Co at 3.79 Å (180°).", "This is the lowest state found from ten collinear starts. The list's distances and energies, per Co, are from rougher runs with fewer k-points, on the structure relaxed from parallel spins. With the two compared states relaxed and with the full k-points, the best other state of short period (spins opposed in none of the Co–Co pairs at 2.68 Å, none of other Co–Co at 3.79 Å, none of bridged Co–Co at 3.79 Å and all of Co–Co at 3.90 Å) lies 44 meV per Co higher. An order that turns over less often, as with two layers up and two down, or unevenly, as with one spin in four, lies closer to parallel spins, at +24 meV per Co with the full k-points, but isn't counted as the best other state. The list leaves out further states, from +85 up."]}}